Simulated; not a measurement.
{"material": "amorphous MgO on InP", "family": "amorphous insulators on silicon, germanium and other cubic channels", "design": {"channel": "InP", "host": "Mg", "guest": null, "share": 0.4, "nitrogen": 0}, "what": "one periodic stack of amorphous MgO and InP(001), with two interfaces", "formula": "In48Mg91O103P40", "method": "A stack is periodic, with two abrupt interfaces on InP(001), and has no native oxide, interlayer, hydrogen or fixed charge. Both of the channel's faces end in In. The insulator has just enough extra anions to take the electrons of the faces' cut bonds. The insulator was melted and quenched between the faces by the learned potential PET-MAD, with every mass set to 25 u, under restraints that keep the channel whole, its back bonds free of anions, the anions apart and the film unpolarised. Then r²SCAN relaxed it for up to about eight steps at one k-point, with the channel's inner planes held, and lined up the two sides by the potentials at their atoms. The insulator's edges are medians over 6 cells of the glass alone, which PET-MAD quenched and r²SCAN relaxed. They are from PBE0 with 1/ε∞ of exact exchange, in one snapshot of PET-MAD's zero-point and 300 K vibrations. The channel's edges are HSE06's at r²SCAN's lattice, with the valence edge raised as spin–orbit coupling raises r²SCAN's. The code is our DFT code, but for the channel's lattice and spin–orbit shift and the glass's ε∞, which are VASP's.", "check_against_measurements": {"summary": "This method failed its check, against internal photoemission from one group on 12 channels and photoemission from seven groups on silicon. Between channels, a change in the insulator's conduction edge over the channel's valence edge was 0.68 eV off (root mean square), where 0.5 was allowed and predicting no change gives 0.70. A change of insulator was 0.69 eV off for electrons, against 0.64, and 0.87 for holes, against 0.92. Without silica, both were about twice as far off as predicting no change. Against internal photoemission, the conduction edges of insulators other than silica lay 0.5 eV too low on silicon, on average, and 0.5 eV too high on germanium. Barriers for holes were 0.7 eV too high on average, and Al₂O₃'s and HfO₂'s on silicon 0.9 to 2.3 eV too high. Nine of the alloy channels weren't compared, SiGe among them. The channel's gap, which the barrier for electrons subtracts, is unchecked, as are the density, the permittivity and the bonds.", "properties": {}}, "caveats": ["The potential feels no long-range field, and it sets where the ions near the interface end up, and so the interface's dipole. Melting eight pairs again in r²SCAN moved their mean barriers by up to 0.7 eV, and the standard errors leave that out.", "A stack has a gap if r²SCAN gives it over 0.3 eV at its one k-point. The others are averaged in, and the mean is unsound if they are the majority.", "By our own rule, a cell is partly crystallised if its cations' strongest Bragg peak is over half a perfect crystal's. Glassy ones have 0.15 to 0.4 of it, and some lie between.", "The hybrid's gaps of these glasses can miss those of real films by about 2 eV either way. Silica's is 9.9 eV against a measured 8.9 (Afanas'ev and Stesmans, 2000)."], "this_stack": {"electron_barrier_ev": 1.946, "hole_barrier_ev": 2.385, "r2scan_gap_at_one_k_point_ev": 1.758}, "mean_of_all_stacks": {"electron_barrier_ev": 2.18, "hole_barrier_ev": 2.151, "percent_with_a_gap": 100.0}, "partly_crystallised": false, "strongest_bragg_peak_of_the_cations": 0.225, "mean_atom_of_the_channel_faces": {"bonds_to_insulator_anions": 2.312, "bonds_to_insulator_cations": 0.938, "bonds_along_the_face": 0.0, "share_with_under_four_bonds": 0.0}, "largest_force_left_ev_angstrom": 0.108, "quench_ps": 14.1, "structure_from_learned_potential": {"lattice_angstrom": [[11.81, 0.0, 0.0], [0.0, 11.81, 0.0], [0.0, 0.0, 33.107]], "sites_fractional": [["In", 0.0031, 0.995, 0.4582], ["In", 0.2301, 0.2406, 0.4453], ["In", 0.9958, 0.4778, 0.4567], ["In", 0.2572, 0.7557, 0.4397], ["In", 0.4729, 0.9891, 0.4458], ["In", 0.7596, 0.2633, 0.4435], ["In", 0.4804, 0.4937, 0.4508], ["In", 0.7787, 0.7637, 0.4411], ["P", 0.1168, 0.3744, 0.4021], ["P", 0.37, 0.1262, 0.4], ["P", 0.1158, 0.8781, 0.403], ["P", 0.377, 0.6205, 0.4009], ["P", 0.6219, 0.3854, 0.4035], ["P", 0.8735, 0.1151, 0.4054], ["P", 0.6248, 0.8781, 0.4048], ["P", 0.884, 0.6144, 0.4027], ["In", 0.994, 0.2436, 0.3581], ["In", 0.2463, 0.9975, 0.3565], ["In", 0.9985, 0.748, 0.357], ["In", 0.2459, 0.4953, 0.3569], ["In", 0.5009, 0.2526, 0.3576], ["In", 0.7488, 0.0016, 0.3576], ["In", 0.5039, 0.7517, 0.3573], ["In", 0.7506, 0.5027, 0.357], ["P", 0.125, 0.125, 0.3121], ["P", 0.375, 0.375, 0.3121], ["P", 0.125, 0.625, 0.3121], ["P", 0.375, 0.875, 0.3121], ["P", 0.625, 0.125, 0.3121], ["P", 0.875, 0.375, 0.3121], ["P", 0.625, 0.625, 0.3121], ["P", 0.875, 0.875, 0.3121], ["In", 0.0, 0.0, 0.2675], ["In", 0.25, 0.25, 0.2675], ["In", 0.0, 0.5, 0.2675], ["In", 0.25, 0.75, 0.2675], ["In", 0.5, 0.0, 0.2675], ["In", 0.75, 0.25, 0.2675], ["In", 0.5, 0.5, 0.2675], ["In", 0.75, 0.75, 0.2675], ["P", 0.125, 0.375, 0.2229], ["P", 0.375, 0.125, 0.2229], ["P", 0.125, 0.875, 0.2229], ["P", 0.375, 0.625, 0.2229], ["P", 0.625, 0.375, 0.2229], ["P", 0.875, 0.125, 0.2229], ["P", 0.625, 0.875, 0.2229], ["P", 0.875, 0.625, 0.2229], ["In", 0.0, 0.25, 0.1784], ["In", 0.25, 0.0, 0.1784], ["In", 0.0, 0.75, 0.1784], ["In", 0.25, 0.5, 0.1784], ["In", 0.5, 0.25, 0.1784], ["In", 0.75, 0.0, 0.1784], ["In", 0.5, 0.75, 0.1784], ["In", 0.75, 0.5, 0.1784], ["P", 0.125, 0.125, 0.1338], ["P", 0.375, 0.375, 0.1338], ["P", 0.125, 0.625, 0.1338], ["P", 0.375, 0.875, 0.1338], ["P", 0.625, 0.125, 0.1338], ["P", 0.875, 0.375, 0.1338], ["P", 0.625, 0.625, 0.1338], ["P", 0.875, 0.875, 0.1338], ["In", 0.0024, 0.9999, 0.0878], ["In", 0.254, 0.2478, 0.087], ["In", 0.0016, 0.4979, 0.0882], ["In", 0.2518, 0.752, 0.0899], ["In", 0.5003, 0.9994, 0.0882], ["In", 0.7605, 0.2389, 0.0899], ["In", 0.502, 0.4957, 0.0901], ["In", 0.7603, 0.7409, 0.0918], ["P", 0.1194, 0.3641, 0.0414], ["P", 0.393, 0.1322, 0.0386], ["P", 0.1419, 0.8826, 0.0429], ["P", 0.377, 0.6238, 0.0463], ["P", 0.637, 0.372, 0.0478], ["P", 0.8887, 0.1318, 0.0418], ["P", 0.6308, 0.8622, 0.0478], ["P", 0.8965, 0.6426, 0.0441], ["In", 0.0182, 0.2735, 0.9776], ["In", 0.2444, 0.0278, 0.9969], ["In", 0.0365, 0.7638, 0.99], ["In", 0.2288, 0.5157, 0.0058], ["In", 0.538, 0.2516, 0.9956], ["In", 0.7815, 0.9705, 0.0104], ["In", 0.5327, 0.7166, 0.0043], ["In", 0.7671, 0.5065, 0.01], ["O", 0.0328, 0.5568, 0.8875], ["Mg", 0.2643, 0.7549, 0.8405], ["O", 0.844, 0.1089, 0.7181], ["Mg", 0.5643, 0.0356, 0.6322], ["O", 0.0008, 0.4432, 0.8111], ["O", 0.9785, 0.9887, 0.8056], ["O", 0.4895, 0.5597, 0.5111], ["Mg", 0.6371, 0.114, 0.5426], ["O", 0.7441, 0.6267, 0.7185], ["Mg", 0.7559, 0.3214, 0.5337], ["O", 0.0141, 0.51, 0.5788], ["Mg", 0.825, 0.828, 0.9351], ["O", 0.8655, 0.8618, 0.7361], ["O", 0.0423, 0.046, 0.8899], ["O", 0.0395, 0.7031, 0.6632], ["Mg", 0.7695, 0.9693, 0.689], ["Mg", 0.79, 0.8412, 0.526], ["O", 0.1, 0.5987, 0.9739], ["Mg", 0.0118, 0.7327, 0.8851], ["O", 0.3576, 0.8761, 0.4681], ["Mg", 0.7964, 0.7471, 0.8435], ["Mg", 0.1198, 0.6321, 0.7109], ["O", 0.6583, 0.3703, 0.6569], ["O", 0.303, 0.2813, 0.7142], ["O", 0.4668, 0.896, 0.6393], ["Mg", 0.3463, 0.5276, 0.8276], ["O", 0.587, 0.9679, 0.7992], ["O", 0.3244, 0.2149, 0.895], ["O", 0.1193, 0.7797, 0.7487], ["Mg", 0.5512, 0.498, 0.6597], ["Mg", 0.1194, 0.0629, 0.8276], ["Mg", 0.9454, 0.218, 0.6888], ["Mg", 0.2983, 0.1652, 0.7561], ["O", 0.7604, 0.0768, 0.8698], ["Mg", 0.1587, 0.3121, 0.6864], ["Mg", 0.3807, 0.1148, 0.5437], ["O", 0.7985, 0.3836, 0.7274], ["Mg", 0.1108, 0.5662, 0.5316], ["O", 0.8742, 0.3589, 0.4784], ["Mg", 0.5249, 0.928, 0.5478], ["Mg", 0.014, 0.8326, 0.7031], ["Mg", 0.8879, 0.5015, 0.8531], ["O", 0.0619, 0.1522, 0.4789], ["O", 0.6392, 0.459, 0.7997], ["Mg", 0.4729, 0.7361, 0.614], ["Mg", 0.3111, 0.2762, 0.8375], ["Mg", 0.9405, 0.4339, 0.7497], ["O", 0.4703, 0.65, 0.828], ["Mg", 0.5729, 0.2928, 0.6991], ["O", 0.0989, 0.9298, 0.5131], ["Mg", 0.5216, 0.2283, 0.9043], ["O", 0.1156, 0.816, 0.8503], ["O", 0.424, 0.2764, 0.5499], ["O", 0.402, 0.1556, 0.8033], ["Mg", 0.8759, 0.6547, 0.6799], ["O", 0.5614, 0.5393, 0.8996], ["Mg", 0.9045, 0.9982, 0.8587], ["Mg", 0.3332, 0.9992, 0.8096], ["O", 0.7044, 0.9397, 0.9515], ["Mg", 0.6999, 0.8907, 0.7648], ["O", 0.4548, 0.3316, 0.9489], ["Mg", 0.5665, 0.6992, 0.5251], ["Mg", 0.6673, 0.4843, 0.7417], ["Mg", 0.5121, 0.2809, 0.6005], ["Mg", 0.3432, 0.6306, 0.5315], ["Mg", 0.5145, 0.8135, 0.8156], ["O", 0.2677, 0.9978, 0.5573], ["O", 0.0935, 0.7421, 0.5706], ["O", 0.6251, 0.9006, 0.7127], ["Mg", 0.9677, 0.5408, 0.9435], ["Mg", 0.8034, 0.4236, 0.6699], ["O", 0.1126, 0.3331, 0.9248], ["Mg", 0.9538, 0.0183, 0.7484], ["O", 0.6256, 0.5798, 0.9773], ["O", 0.3169, 0.5106, 0.9519], ["Mg", 0.1176, 0.0305, 0.653], ["O", 0.4691, 0.7726, 0.9498], ["Mg", 0.8247, 0.6045, 0.5251], ["Mg", 0.733, 0.0907, 0.9279], ["O", 0.8626, 0.2307, 0.8011], ["O", 0.8525, 0.6646, 0.9399], ["O", 0.9006, 0.2825, 0.5588], ["Mg", 0.1476, 0.1802, 0.9002], ["O", 0.6968, 0.7502, 0.7952], ["Mg", 0.3605, 0.4308, 0.7377], ["Mg", 0.7082, 0.6002, 0.9197], ["O", 0.4015, 0.0515, 0.7254], ["Mg", 0.656, 0.7474, 0.6895], ["Mg", 0.3608, 0.0553, 0.9], ["O", 0.6066, 0.2253, 0.753], ["Mg", 0.1255, 0.3946, 0.579], ["O", 0.3334, 0.8097, 0.7139], ["O", 0.8028, 0.3742, 0.8809], ["O", 0.1136, 0.4071, 0.504], ["Mg", 0.7231, 0.2248, 0.6315], ["O", 0.4941, 0.0581, 0.581], ["Mg", 0.2095, 0.5741, 0.9095], ["Mg", 0.0021, 0.2805, 0.5124], ["Mg", 0.5215, 0.0895, 0.7662], ["Mg", 0.2999, 0.7912, 0.9406], ["O", 0.1165, 0.7981, 0.9335], ["O", 0.4283, 0.7868, 0.5468], ["O", 0.0383, 0.3077, 0.7317], ["O", 0.3779, 0.3894, 0.7964], ["O", 0.7286, 0.0523, 0.6398], ["Mg", 0.1541, 0.9207, 0.8945], ["Mg", 0.2954, 0.356, 0.5207], ["Mg", 0.7636, 0.2337, 0.8473], ["O", 0.2803, 0.0986, 0.6422], ["O", 0.6983, 0.9509, 0.5541], ["O", 0.7833, 0.7981, 0.6516], ["O", 0.5247, 0.0548, 0.9027], ["Mg", 0.972, 0.1859, 0.5999], ["O", 0.9223, 0.9042, 0.9755], ["O", 0.8862, 0.1702, 0.9457], ["O", 0.9762, 0.6159, 0.4983], ["Mg", 0.6172, 0.9996, 0.856], ["Mg", 0.8426, 0.6968, 0.761], ["O", 0.7458, 0.48, 0.553], ["O", 0.2751, 0.5752, 0.7208], ["O", 0.2143, 0.7029, 0.5003], ["Mg", 0.1592, 0.0958, 0.5236], ["O", 0.9345, 0.6976, 0.8123], ["O", 0.7488, 0.5959, 0.8601], ["O", 0.1828, 0.8971, 0.6275], ["Mg", 0.7994, 0.3092, 0.935], ["Mg", 0.7429, 0.6834, 0.6076], ["O", 0.3194, 0.6553, 0.6276], ["O", 0.2866, 0.1809, 0.4996], ["Mg", 0.0185, 0.2766, 0.7956], ["O", 0.0719, 0.9822, 0.7064], ["Mg", 0.9887, 0.0399, 0.9469], ["Mg", 0.2975, 0.3577, 0.9238], ["O", 0.3115, 0.6985, 0.8928], ["O", 0.2975, 0.9566, 0.9422], ["O", 0.3543, 0.8393, 0.8004], ["Mg", 0.8747, 0.4253, 0.5917], ["Mg", 0.7739, 0.2299, 0.7526], ["O", 0.4806, 0.4486, 0.6091], ["O", 0.8512, 0.7335, 0.5664], ["O", 0.8801, 0.416, 0.97], ["Mg", 0.3219, 0.492, 0.6111], ["O", 0.2636, 0.4439, 0.8717], ["Mg", 0.6253, 0.612, 0.8165], ["Mg", 0.3786, 0.1601, 0.6806], ["O", 0.1224, 0.1232, 0.9666], ["Mg", 0.0625, 0.5966, 0.7967], ["Mg", 0.6512, 0.4359, 0.8617], ["Mg", 0.8118, 0.9496, 0.6038], ["O", 0.5299, 0.6636, 0.6672], ["Mg", 0.3307, 0.9673, 0.6124], ["Mg", 0.3699, 0.6706, 0.6845], ["Mg", 0.2775, 0.866, 0.52], ["O", 0.9698, 0.0121, 0.6007], ["O", 0.507, 0.057, 0.5033], ["O", 0.522, 0.1891, 0.6554], ["Mg", 0.4577, 0.9088, 0.6995], ["O", 0.8772, 0.8439, 0.8805], ["O", 0.7105, 0.7145, 0.4977], ["Mg", 0.035, 0.8322, 0.7999], ["O", 0.8942, 0.8598, 0.4795], ["O", 0.5166, 0.4445, 0.7162], ["O", 0.5759, 0.8321, 0.8734], ["Mg", 0.0384, 0.7719, 0.5095], ["O", 0.9764, 0.5895, 0.7366], ["O", 0.8747, 0.2966, 0.6411], ["Mg", 0.2075, 0.2166, 0.6149], ["O", 0.2232, 0.6237, 0.8064], ["O", 0.0747, 0.1923, 0.6527], ["O", 0.2018, 0.0443, 0.776], ["O", 0.594, 0.2801, 0.8539], ["Mg", 0.4796, 0.6869, 0.8875], ["O", 0.6548, 0.2254, 0.9476], ["O", 0.2546, 0.0086, 0.8601], ["Mg", 0.1026, 0.4017, 0.8652], ["Mg", 0.9723, 0.6573, 0.5996], ["Mg", 0.5334, 0.3197, 0.7982], ["Mg", 0.5815, 0.5019, 0.5656], ["Mg", 0.2852, 0.7183, 0.7616], ["Mg", 0.0921, 0.9152, 0.5769], ["Mg", 0.2173, 0.9275, 0.7331], ["O", 0.2599, 0.4991, 0.5553], ["Mg", 0.5533, 0.903, 0.9274], ["O", 0.663, 0.2441, 0.5779], ["Mg", 0.4871, 0.2425, 0.4935], ["O", 0.6584, 0.2348, 0.495], ["O", 0.1232, 0.2265, 0.5653], ["O", 0.1334, 0.2388, 0.838], ["O", 0.8396, 0.5577, 0.6345], ["O", 0.3837, 0.3577, 0.468], ["Mg", 0.4869, 0.494, 0.9486], ["O", 0.598, 0.6645, 0.5821], ["O", 0.2133, 0.3768, 0.6315], ["Mg", 0.1775, 0.7383, 0.6233]]}, "structure_after_r2scan": {"lattice_angstrom": [[11.81, 0.0, 0.0], [0.0, 11.81, 0.0], [0.0, 0.0, 33.107]], "sites_fractional": [["In", 0.986, 0.9924, 0.4602], ["In", 0.2505, 0.2499, 0.4395], ["In", 0.9857, 0.4788, 0.4561], ["In", 0.2466, 0.7544, 0.4403], ["In", 0.4655, 0.9873, 0.4467], ["In", 0.7559, 0.2615, 0.4443], ["In", 0.4726, 0.4957, 0.4514], ["In", 0.7686, 0.7593, 0.4414], ["P", 0.1132, 0.3745, 0.402], ["P", 0.3745, 0.1226, 0.397], ["P", 0.1075, 0.8809, 0.4038], ["P", 0.3704, 0.6216, 0.4009], ["P", 0.6184, 0.3875, 0.4044], ["P", 0.8689, 0.116, 0.4047], ["P", 0.619, 0.878, 0.4049], ["P", 0.8799, 0.6154, 0.4022], ["In", 0.9927, 0.2422, 0.3583], ["In", 0.242, 0.9935, 0.3569], ["In", 0.9974, 0.7478, 0.3573], ["In", 0.2429, 0.4936, 0.3568], ["In", 0.5043, 0.2546, 0.3572], ["In", 0.7464, 0.9998, 0.3577], ["In", 0.501, 0.7497, 0.3576], ["In", 0.7488, 0.5013, 0.3572], ["P", 0.125, 0.125, 0.3121], ["P", 0.375, 0.375, 0.3121], ["P", 0.125, 0.625, 0.3121], ["P", 0.375, 0.875, 0.3121], ["P", 0.625, 0.125, 0.3121], ["P", 0.875, 0.375, 0.3121], ["P", 0.625, 0.625, 0.3121], ["P", 0.875, 0.875, 0.3121], ["In", 0.0, 0.0, 0.2675], ["In", 0.25, 0.25, 0.2675], ["In", 0.0, 0.5, 0.2675], ["In", 0.25, 0.75, 0.2675], ["In", 0.5, 0.0, 0.2675], ["In", 0.75, 0.25, 0.2675], ["In", 0.5, 0.5, 0.2675], ["In", 0.75, 0.75, 0.2675], ["P", 0.125, 0.375, 0.2229], ["P", 0.375, 0.125, 0.2229], ["P", 0.125, 0.875, 0.2229], ["P", 0.375, 0.625, 0.2229], ["P", 0.625, 0.375, 0.2229], ["P", 0.875, 0.125, 0.2229], ["P", 0.625, 0.875, 0.2229], ["P", 0.875, 0.625, 0.2229], ["In", 0.0, 0.25, 0.1784], ["In", 0.25, 0.0, 0.1784], ["In", 0.0, 0.75, 0.1784], ["In", 0.25, 0.5, 0.1784], ["In", 0.5, 0.25, 0.1784], ["In", 0.75, 0.0, 0.1784], ["In", 0.5, 0.75, 0.1784], ["In", 0.75, 0.5, 0.1784], ["P", 0.125, 0.125, 0.1338], ["P", 0.375, 0.375, 0.1338], ["P", 0.125, 0.625, 0.1338], ["P", 0.375, 0.875, 0.1338], ["P", 0.625, 0.125, 0.1338], ["P", 0.875, 0.375, 0.1338], ["P", 0.625, 0.625, 0.1338], ["P", 0.875, 0.875, 0.1338], ["In", 0.9987, 0.0026, 0.0875], ["In", 0.2519, 0.2492, 0.0864], ["In", 0.9991, 0.4996, 0.0878], ["In", 0.249, 0.7547, 0.0896], ["In", 0.4971, 0.0015, 0.088], ["In", 0.7576, 0.2418, 0.0893], ["In", 0.4992, 0.4981, 0.09], ["In", 0.7568, 0.7438, 0.0914], ["P", 0.1118, 0.3623, 0.0409], ["P", 0.3865, 0.1315, 0.0375], ["P", 0.1338, 0.882, 0.0422], ["P", 0.3695, 0.6223, 0.0458], ["P", 0.6325, 0.3751, 0.0473], ["P", 0.8842, 0.1334, 0.0408], ["P", 0.6244, 0.8623, 0.0474], ["P", 0.8919, 0.6441, 0.044], ["In", 0.0045, 0.2737, 0.9776], ["In", 0.232, 0.0293, 0.9963], ["In", 0.0244, 0.7643, 0.9895], ["In", 0.2159, 0.5183, 0.0055], ["In", 0.5275, 0.2581, 0.9955], ["In", 0.7727, 0.9732, 0.0096], ["In", 0.5231, 0.7183, 0.0038], ["In", 0.7584, 0.5124, 0.0091], ["O", 0.0171, 0.5594, 0.8872], ["Mg", 0.2496, 0.7574, 0.8402], ["O", 0.8276, 0.1113, 0.7177], ["Mg", 0.5486, 0.0402, 0.6317], ["O", 0.9839, 0.443, 0.8117], ["O", 0.9623, 0.9888, 0.8053], ["O", 0.475, 0.5595, 0.5116], ["Mg", 0.6249, 0.1137, 0.543], ["O", 0.7306, 0.629, 0.7171], ["Mg", 0.7426, 0.3236, 0.5343], ["O", 0.9962, 0.5128, 0.5776], ["Mg", 0.8106, 0.8283, 0.9353], ["O", 0.851, 0.8626, 0.735], ["O", 0.027, 0.0464, 0.8895], ["O", 0.0239, 0.7069, 0.6636], ["Mg", 0.7527, 0.975, 0.6889], ["Mg", 0.7733, 0.8405, 0.5259], ["O", 0.0861, 0.5981, 0.9735], ["Mg", 0.9995, 0.7366, 0.8842], ["O", 0.3446, 0.8783, 0.4676], ["Mg", 0.7835, 0.7482, 0.843], ["Mg", 0.1034, 0.6344, 0.7119], ["O", 0.6439, 0.3753, 0.6571], ["O", 0.2878, 0.2826, 0.7147], ["O", 0.4531, 0.8996, 0.6387], ["Mg", 0.3306, 0.5295, 0.8276], ["O", 0.5736, 0.9697, 0.7988], ["O", 0.3119, 0.2185, 0.8957], ["O", 0.1062, 0.7833, 0.7482], ["Mg", 0.5352, 0.5002, 0.6595], ["Mg", 0.1029, 0.0629, 0.8283], ["Mg", 0.9287, 0.2219, 0.689], ["Mg", 0.2832, 0.1681, 0.757], ["O", 0.7449, 0.0783, 0.8697], ["Mg", 0.1428, 0.3151, 0.6881], ["Mg", 0.361, 0.1158, 0.5406], ["O", 0.7822, 0.3855, 0.7282], ["Mg", 0.0967, 0.5652, 0.5307], ["O", 0.8606, 0.3662, 0.4787], ["Mg", 0.5077, 0.9306, 0.5487], ["Mg", 0.0016, 0.837, 0.7036], ["Mg", 0.8726, 0.5039, 0.8536], ["O", 0.0116, 0.1429, 0.4882], ["O", 0.6231, 0.4613, 0.7997], ["Mg", 0.4578, 0.7393, 0.6144], ["Mg", 0.2957, 0.2784, 0.8381], ["Mg", 0.9241, 0.435, 0.7507], ["O", 0.4545, 0.6531, 0.8273], ["Mg", 0.5574, 0.2965, 0.699], ["O", 0.0874, 0.9241, 0.5119], ["Mg", 0.5061, 0.2324, 0.9046], ["O", 0.1028, 0.8214, 0.8497], ["O", 0.4025, 0.2759, 0.5485], ["O", 0.3885, 0.1581, 0.8035], ["Mg", 0.8588, 0.6645, 0.6785], ["O", 0.5451, 0.5412, 0.899], ["Mg", 0.8886, 0.999, 0.8585], ["Mg", 0.3176, 0.003, 0.8107], ["O", 0.691, 0.9416, 0.9515], ["Mg", 0.6864, 0.8916, 0.7646], ["O", 0.44, 0.3363, 0.9495], ["Mg", 0.5517, 0.7001, 0.5255], ["Mg", 0.6508, 0.4875, 0.7418], ["Mg", 0.4902, 0.2788, 0.5995], ["Mg", 0.3283, 0.6296, 0.5324], ["Mg", 0.4988, 0.8166, 0.8152], ["O", 0.2487, 0.0009, 0.5564], ["O", 0.0791, 0.7438, 0.5709], ["O", 0.6105, 0.9029, 0.7126], ["Mg", 0.9534, 0.5426, 0.9436], ["Mg", 0.7877, 0.4303, 0.6711], ["O", 0.0976, 0.334, 0.925], ["Mg", 0.9385, 0.0222, 0.7484], ["O", 0.6134, 0.5802, 0.9764], ["O", 0.3017, 0.5153, 0.9513], ["Mg", 0.1027, 0.0339, 0.6529], ["O", 0.4566, 0.7725, 0.9495], ["Mg", 0.8114, 0.6031, 0.5249], ["Mg", 0.7158, 0.093, 0.9277], ["O", 0.8478, 0.2288, 0.8008], ["O", 0.8347, 0.6644, 0.9412], ["O", 0.8845, 0.2869, 0.5604], ["Mg", 0.1345, 0.1806, 0.9004], ["O", 0.6834, 0.7507, 0.7946], ["Mg", 0.3445, 0.4333, 0.7379], ["Mg", 0.6916, 0.6024, 0.9197], ["O", 0.3854, 0.0529, 0.7252], ["Mg", 0.6409, 0.7505, 0.6889], ["Mg", 0.3473, 0.0588, 0.9011], ["O", 0.5903, 0.2273, 0.7526], ["Mg", 0.1106, 0.4028, 0.5827], ["O", 0.3209, 0.811, 0.714], ["O", 0.7884, 0.3755, 0.8806], ["O", 0.1008, 0.4109, 0.5017], ["Mg", 0.7064, 0.2313, 0.6312], ["O", 0.4744, 0.0624, 0.5807], ["Mg", 0.1943, 0.5778, 0.9093], ["Mg", 0.9871, 0.287, 0.5145], ["Mg", 0.5063, 0.0907, 0.766], ["Mg", 0.2869, 0.7909, 0.9413], ["O", 0.103, 0.7968, 0.933], ["O", 0.4135, 0.789, 0.5461], ["O", 0.0216, 0.3087, 0.7323], ["O", 0.3617, 0.3911, 0.7964], ["O", 0.7136, 0.0565, 0.6387], ["Mg", 0.142, 0.9226, 0.8951], ["Mg", 0.2677, 0.3503, 0.5207], ["Mg", 0.7493, 0.2349, 0.8471], ["O", 0.2658, 0.1038, 0.6418], ["O", 0.6812, 0.9502, 0.5541], ["O", 0.7672, 0.803, 0.6498], ["O", 0.5114, 0.0576, 0.9034], ["Mg", 0.9569, 0.1897, 0.6007], ["O", 0.9104, 0.9046, 0.9747], ["O", 0.8711, 0.1705, 0.9455], ["O", 0.962, 0.6168, 0.4976], ["Mg", 0.6014, 0.0022, 0.8559], ["Mg", 0.8294, 0.6967, 0.7606], ["O", 0.7295, 0.4819, 0.5531], ["O", 0.2588, 0.5768, 0.7204], ["O", 0.2025, 0.7003, 0.4999], ["Mg", 0.1355, 0.0987, 0.5235], ["O", 0.9209, 0.6992, 0.8122], ["O", 0.7339, 0.5983, 0.8604], ["O", 0.1702, 0.9005, 0.6274], ["Mg", 0.7857, 0.3108, 0.9349], ["Mg", 0.7272, 0.6856, 0.6069], ["O", 0.3046, 0.6584, 0.6273], ["O", 0.2576, 0.1812, 0.4961], ["Mg", 0.0034, 0.2773, 0.7963], ["O", 0.058, 0.9868, 0.7066], ["Mg", 0.9748, 0.0414, 0.9466], ["Mg", 0.282, 0.3611, 0.9244], ["O", 0.297, 0.7019, 0.8924], ["O", 0.2829, 0.9561, 0.9418], ["O", 0.3388, 0.8436, 0.8003], ["Mg", 0.8578, 0.4288, 0.5928], ["Mg", 0.7574, 0.2316, 0.7527], ["O", 0.4639, 0.4478, 0.6091], ["O", 0.8366, 0.7337, 0.5655], ["O", 0.8671, 0.4172, 0.9695], ["Mg", 0.3072, 0.4949, 0.612], ["O", 0.2477, 0.4462, 0.8717], ["Mg", 0.6099, 0.6143, 0.8172], ["Mg", 0.3632, 0.1623, 0.6811], ["O", 0.1106, 0.1238, 0.9652], ["Mg", 0.0472, 0.5953, 0.7972], ["Mg", 0.6363, 0.437, 0.8617], ["Mg", 0.798, 0.9481, 0.605], ["O", 0.5148, 0.6659, 0.667], ["Mg", 0.3165, 0.9734, 0.6119], ["Mg", 0.3549, 0.6716, 0.6846], ["Mg", 0.2607, 0.8672, 0.5192], ["O", 0.9571, 0.0146, 0.6005], ["O", 0.4923, 0.0613, 0.5031], ["O", 0.5063, 0.1926, 0.6552], ["Mg", 0.4432, 0.911, 0.6992], ["O", 0.8624, 0.8443, 0.8805], ["O", 0.6952, 0.7125, 0.4971], ["Mg", 0.0214, 0.8334, 0.7996], ["O", 0.8782, 0.8573, 0.4796], ["O", 0.5, 0.4476, 0.716], ["O", 0.5589, 0.8356, 0.873], ["Mg", 0.0214, 0.7706, 0.5109], ["O", 0.9629, 0.5897, 0.738], ["O", 0.8591, 0.3029, 0.6418], ["Mg", 0.1931, 0.2233, 0.6158], ["O", 0.2076, 0.6261, 0.8061], ["O", 0.0588, 0.1966, 0.6526], ["O", 0.1866, 0.0473, 0.7767], ["O", 0.5793, 0.2814, 0.8538], ["Mg", 0.4644, 0.69, 0.8871], ["O", 0.6405, 0.2297, 0.9469], ["O", 0.2403, 0.0149, 0.8611], ["Mg", 0.087, 0.4024, 0.8661], ["Mg", 0.9572, 0.6593, 0.5995], ["Mg", 0.5173, 0.3204, 0.7984], ["Mg", 0.5664, 0.5026, 0.5665], ["Mg", 0.2709, 0.7207, 0.7615], ["Mg", 0.0811, 0.9177, 0.5767], ["Mg", 0.2049, 0.9315, 0.7335], ["O", 0.2426, 0.4992, 0.5563], ["Mg", 0.5397, 0.9046, 0.9276], ["O", 0.6431, 0.2475, 0.5773], ["Mg", 0.4838, 0.2504, 0.4959], ["O", 0.6515, 0.2334, 0.495], ["O", 0.1131, 0.2383, 0.5653], ["O", 0.1184, 0.2401, 0.8385], ["O", 0.8253, 0.5627, 0.634], ["O", 0.3773, 0.3567, 0.468], ["Mg", 0.4715, 0.4986, 0.9489], ["O", 0.5817, 0.6655, 0.5823], ["O", 0.1978, 0.3828, 0.6338], ["Mg", 0.1624, 0.742, 0.6241]]}, "definitions": "The barrier for holes is the channel's valence edge less the insulator's, and that for electrons is the insulator's conduction edge less the channel's. By our own rule, the glass's valence edge passes over one filled level for every 20 anions, which in oxides usually puts it 0.2 to 0.7 eV under the highest, and with nitrogen can put it further. Its conduction edge passes over up to as many empty levels that are spread over fewer than ten atoms.", "run_times": ["r²SCAN and HSE06 on the channel's crystal in our DFT code (8 atoms): 28 s on 16 vCPUs (AMD EPYC).", "melt, quench and vibrations of the glass with PET-MAD, 6 runs (132 atoms): 2,167 to 2,276 s each on 4 vCPUs (AMD EPYC).", "r²SCAN relaxation of the glass in our DFT code, 6 runs (132 atoms): 111 to 925 s each on 16 vCPUs (AMD EPYC, Intel Xeon).", "levels of the glass in our DFT code, once with HSE06 and twice with dielectric-dependent PBE0, 6 runs (132 atoms): 323 to 548 s each on 16 vCPUs (AMD EPYC).", "melt and quench of the insulator on the channel with PET-MAD, 10 runs (282 atoms): 941 to 1,641 s each on 16 vCPUs (AMD EPYC, Intel Xeon).", "r²SCAN relaxation of the stack in our DFT code, 10 runs (282 atoms): 175 to 472 s each on 16 vCPUs (AMD EPYC, Intel Xeon)."]}